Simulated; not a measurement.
{"formula": "BaRuO4", "space_group": "P2_1/c", "property": "surface energy and band edges", "of": {"face": "(0 1 1)", "termination": "O, with O at 0.78 Å and BaRu at 1.21 Å beneath it as cut"}, "method": {"name": "r²SCAN on a slab, with HSE06 for the band edges that are marked so", "program": "dft", "known_error": "Magnets with a gap are untested, and on ten faces of other crystals ionisation energies were on average 0.8 eV too low in r²SCAN and 0.4 eV off in HSE06, and up to 1.7 and 1.1 too low."}, "notes": ["The slab was started in the crystal's magnetic order, and no other was tried at the face.", "The band edges are the crystal's own, and leave out the face's states in the gap.", "The moments are sizes, for each element's outermost atoms, however deep those lie. Each is within a sphere whose radius is about 0.4 of its atom's shortest bond, so a change in that bond at the face changes the value by that alone.", "The cut isn't flat, but goes round some atoms.", "The slab's atoms weren't shaken in DFT, so any distortion that orders the orbitals at the face may have been missed. In our tests with a U on six faces whose ions have a choice of orbitals, shaking lowered two surface energies, by 12 and 23%.", "The slab is bare and stoichiometric. A learned potential (PET-OMat) chose its cut and starting positions, from which r²SCAN relaxed it, with its middle held. A reconstruction may have been missed.", "The remaining notes are on the crystal's structure and ground state.", "r²SCAN can choose the wrong magnetic order, or give one to a crystal that really has none."], "caution": "The crystal's structure or ground state is in some doubt; see the notes after the results.", "values": {"surface_energy_J_per_m2": 0.32, "ionisation_energy_eV": 5.26, "electron_affinity_eV": 4.07, "ionisation_energy_hse06_eV": 6.3, "electron_affinity_hse06_eV": 3.79, "gap_at_face_eV": 1.0, "filled_surface_states_above_valence_top_eV": 0.19, "tensile_surface_stress_averaged_over_directions_N_per_m": 0.7, "outer_atoms_move_out_from_slab_middle_A": {"O": -0.03}, "moment_within_spheres_of_topmost_atoms_μB": {"Ru": 0.78}, "their_moment_within_spheres_in_the_crystal_μB": {"Ru": 0.79}}, "structure": {"cell": {"a": 7.259, "b": 7.825, "c": 9.084, "beta": 126.69}, "sites": [["Ba", "4e", 0.1707, 0.1571, 0.2771], ["Ru", "4e", 0.3103, 0.6698, 0.1965], ["O", "4e", 0.1079, 0.6602, 0.6124], ["O", "4e", 0.1976, 0.5028, 0.251], ["O", "4e", 0.3222, 0.621, 0.0111], ["O", "4e", 0.4034, 0.2264, 0.1272]], "relaxed_in": "r²SCAN", "starting_structure": "a calculated one from the Alexandria database", "slab": {"atoms": 144, "thickness_A": 16.0, "surface_cell": {"a": 11.99, "b": 14.03, "gamma": 112.7}}}, "ground_state": {"method": "r²SCAN", "program": "dft", "energy_above_hull_meV_per_atom": 2, "magnetic_order": "antiferromagnetic"}, "notes_on_the_results": {"notes": ["The cut breaks 10.3 Ba–O (2.72 to 2.84 Å) bonds per nm², besides 2.6 Ba–O (3.39 Å) contacts, for the two new faces together.", "The remaining notes are on the crystal's structure and ground state.", "Without a U, the gap in r²SCAN of a compound with moments on an open d shell can be several times too narrow.", "The ground state leaves out spin–orbit coupling, which is strong on Ru, and can change or remove the moments, and with them the order and any gap."]}, "run_times": {"this_property": ["The learned potential PET-OMat, first guess at the structure, which DFT may not use (48 atoms): 15 s on 4 vCPUs (AMD EPYC).", "The learned potential PET-OMat, screening and relaxations of candidate slabs, 4 runs: from 4.0 min (at most 96 atoms, 1 face) to 15 min (at most 200 atoms, 9 faces) on 16 vCPUs, summing to 36 min.", "r²SCAN relaxation in a fixed cell, 7 runs (spin-polarised, cell with vacuum): from 2.5 min (96 atoms, 4 k-points, 5 steps) to 8.5 min (144 atoms, 6 k-points, 5 steps) on 16 vCPUs (AMD EPYC), summing to 38 min.", "r²SCAN single point, 14 runs (spin-polarised): from 24 s (48 atoms, 20 k-points) to 7.0 min (144 atoms, 8 k-points, cell with vacuum) on 16 vCPUs (AMD EPYC), summing to 33 min.", "r²SCAN single point with band energies, 4 runs (spin-polarised): from 42 s (48 atoms, 12 k-points, bands at 1 k-point) to 14 min (144 atoms, 8 k-points, bands at 14 k-points, cell with vacuum) on 16 vCPUs, summing to 29 min.", "HSE06 single point with band energies (48 atoms, 12 k-points, bands at 2 k-points, spin-polarised): 1.8 min on 32 vCPUs (AMD EPYC).", "HSE06 single point, 3 runs (96 atoms, spin-polarised, cell with vacuum): from 53 min (2 k-points) to 6.1 h (6 k-points) on 32 vCPUs, summing to 9.9 h.", "Together these used 355 vCPU-hours.", "These runs were for 4 cuts of its faces together."]}}